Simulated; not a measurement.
{"formula": "Ba3ScB9O18", "space_group": "P6_3/m", "property": "infrared spectrum", "method": {"name": "r²SCAN, from the harmonic vibrations at Γ and the Born charges", "program": "dft", "known_error": "In our tests of r²SCAN on 200 measured infrared and Raman lines of 41 crystals, half of the frequencies were within 1.6% and nine in ten within 7%, soft ones worst, but no intensity was compared with a measurement."}, "notes": ["By symmetry, the optical modes are 16Ag + 13E1g + 17E2g, seen in Raman spectra alone; 14Au + 17E1u, seen in infrared spectra alone; and 14Bg + 17Bu + 14E2u, seen in neither.", "Only a few kinds of bond are examined in naming a mode's motion, so it may also stretch others.", "The lines are at their harmonic, transverse frequencies, and a negative one is imaginary. Stability away from Γ wasn't calculated. Intensities are areas, averaged over directions and for a mole of the formula as it's written. A relative one has the largest as 100, and is null where symmetry forbids the line. Brackets give the direction of the field that is absorbed. Only the main shares of the kinetic energy are given.", "The remaining notes are on the crystal's structure and ground state.", "The gap in r²SCAN is typically 20 to 30% too narrow, by our tests."], "caution": "Some of these results are doubtful; see the notes after them.", "structure": {"cell": {"a": 7.165, "c": 16.418}, "sites": [["Ba", "2a", 0, 0, 0.25], ["Ba", "4f", "1/3", "2/3", 0.1268], ["Sc", "2b", 0, 0, 0], ["B", "6h", 0.4947, 0.115, 0.25], ["B", "12i", 0.1691, 0.4447, 0.5787], ["O", "6h", 0.0844, 0.4163, 0.25], ["O", "6h", 0.4564, 0.2894, 0.25], ["O", "12i", 0.012, 0.2413, 0.5781], ["O", "12i", 0.1199, 0.6116, 0.5785]], "relaxed_in": "r²SCAN", "starting_structure": "a calculated one from the Materials Project"}, "values": {"infrared_active_lines": 31, "strongest_line_cm-1": null, "as_calculated_for_the_unstable_structure": {"strongest_line_cm-1": 1403, "its_intensity_km_per_mol": 9356, "total_intensity_km_per_mol": 27029, "highest_polar_longitudinal_frequency_cm-1": 1529, "lines": [{"frequency_cm-1": -36, "symmetry": "Au (∥ c)", "relative_intensity": 1, "raman_active": false, "kinetic_energy": "Ba 83%"}, {"frequency_cm-1": 35, "symmetry": "Bg", "relative_intensity": null, "raman_active": false, "kinetic_energy": "Ba 98%"}, {"frequency_cm-1": 42, "symmetry": "E2g", "relative_intensity": null, "raman_active": true, "kinetic_energy": "Ba 69%, O 23%"}, {"frequency_cm-1": 47, "symmetry": "E2u", "relative_intensity": null, "raman_active": false, "kinetic_energy": "O 39%, Ba 38%"}, {"frequency_cm-1": 70, "symmetry": "Bg", "relative_intensity": null, "raman_active": false, "kinetic_energy": "Ba 81%"}, {"frequency_cm-1": 70, "symmetry": "E1g", "relative_intensity": null, "raman_active": true, "kinetic_energy": "Ba 75%, O 20%"}, {"frequency_cm-1": 81, "symmetry": "E1u (⊥ c)", "relative_intensity": 0, "raman_active": false, "kinetic_energy": "Ba 40%, O 40%"}, {"frequency_cm-1": 91, "symmetry": "E2g", "relative_intensity": null, "raman_active": true, "kinetic_energy": "Ba 60%, O 33%"}, {"frequency_cm-1": 93, "symmetry": "Bu", "relative_intensity": null, "raman_active": false, "kinetic_energy": "O 47%, Ba 26%", "motion": "shifts B₃O₆ groups"}, {"frequency_cm-1": 97, "symmetry": "Au (∥ c)", "relative_intensity": 1, "raman_active": false, "kinetic_energy": "Ba 62%, O 26%"}, {"frequency_cm-1": 97, "symmetry": "E2u", "relative_intensity": null, "raman_active": false, "kinetic_energy": "Ba 53%, O 34%"}, {"frequency_cm-1": 109, "symmetry": "E1u (⊥ c)", "relative_intensity": 2, "raman_active": false, "kinetic_energy": "Ba 81%"}, {"frequency_cm-1": 114, "symmetry": "E1g", "relative_intensity": null, "raman_active": true, "kinetic_energy": "O 65%, Ba 21%"}, {"frequency_cm-1": 122, "symmetry": "Ag", "relative_intensity": null, "raman_active": true, "kinetic_energy": "Ba 97%"}, {"frequency_cm-1": 123, "symmetry": "E2g", "relative_intensity": null, "raman_active": true, "kinetic_energy": "O 48%, Ba 41%"}, {"frequency_cm-1": 125, "symmetry": "E2u", "relative_intensity": null, "raman_active": false, "kinetic_energy": "O 80%", "motion": "turns B₃O₆ groups"}, {"frequency_cm-1": 134, "symmetry": "Bu", "relative_intensity": null, "raman_active": false, "kinetic_energy": "Ba 70%, O 18%"}, {"frequency_cm-1": 138, "symmetry": "E1u (⊥ c)", "relative_intensity": 0, "raman_active": false, "kinetic_energy": "O 83%", "motion": "turns B₃O₆ groups"}, {"frequency_cm-1": 148, "symmetry": "Bg", "relative_intensity": null, "raman_active": false, "kinetic_energy": "O 63%, B 25%", "motion": "shifts B₃O₆ groups"}, {"frequency_cm-1": 165, "symmetry": "E1u (⊥ c)", "relative_intensity": 5, "raman_active": false, "kinetic_energy": "O 54%, Ba 28%, B 17%", "motion": "shifts B₃O₆ groups"}, {"frequency_cm-1": 165, "symmetry": "E2g", "relative_intensity": null, "raman_active": true, "kinetic_energy": "O 55%, Ba 28%, B 17%", "motion": "shifts B₃O₆ groups"}, {"frequency_cm-1": 166, "symmetry": "E1g", "relative_intensity": null, "raman_active": true, "kinetic_energy": "O 88%"}, {"frequency_cm-1": 166, "symmetry": "Ag", "relative_intensity": null, "raman_active": true, "kinetic_energy": "O 72%, B 27%", "motion": "shifts B₃O₆ groups"}, {"frequency_cm-1": 172, "symmetry": "Au (∥ c)", "relative_intensity": 0, "raman_active": false, "kinetic_energy": "O 67%, B 20%", "motion": "shifts B₃O₆ groups"}, {"frequency_cm-1": 176, "symmetry": "E2u", "relative_intensity": null, "raman_active": false, "kinetic_energy": "O 88%", "motion": "bends B₃O₆ groups"}, {"frequency_cm-1": 184, "symmetry": "Bu", "relative_intensity": null, "raman_active": false, "kinetic_energy": "O 67%, Sc 25%"}, {"frequency_cm-1": 184, "symmetry": "Bg", "relative_intensity": null, "raman_active": false, "kinetic_energy": "O 74%, B 25%", "motion": "shifts B₃O₆ groups"}, {"frequency_cm-1": 184, "symmetry": "Au (∥ c)", "relative_intensity": 0, "raman_active": false, "kinetic_energy": "O 73%, Sc 16%", "motion": "bends B₃O₆ groups"}, {"frequency_cm-1": 187, "symmetry": "E1g", "relative_intensity": null, "raman_active": true, "kinetic_energy": "O 92%", "motion": "bends B₃O₆ groups"}, {"frequency_cm-1": 188, "symmetry": "Au (∥ c)", "relative_intensity": 0, "raman_active": false, "kinetic_energy": "O 83%", "motion": "turns B₃O₆ groups"}, {"frequency_cm-1": 188, "symmetry": "Bu", "relative_intensity": null, "raman_active": false, "kinetic_energy": "O 86%", "motion": "turns B₃O₆ groups"}, {"frequency_cm-1": 193, "symmetry": "E2g", "relative_intensity": null, "raman_active": true, "kinetic_energy": "O 91%", "motion": "bends B₃O₆ groups"}, {"frequency_cm-1": 202, "symmetry": "Ag", "relative_intensity": null, "raman_active": true, "kinetic_energy": "O 88%", "motion": "turns B₃O₆ groups"}, {"frequency_cm-1": 206, "symmetry": "Bg", "relative_intensity": null, "raman_active": false, "kinetic_energy": "O 87%", "motion": "turns B₃O₆ groups"}, {"frequency_cm-1": 212, "symmetry": "E2u", "relative_intensity": null, "raman_active": false, "kinetic_energy": "O 86%"}, {"frequency_cm-1": 224, "symmetry": "E1u (⊥ c)", "relative_intensity": 1, "raman_active": false, "kinetic_energy": "O 83%", "motion": "bends B₃O₆ groups"}, {"frequency_cm-1": 227, "symmetry": "Bu", "relative_intensity": null, "raman_active": false, "kinetic_energy": "O 81%, B 15%", "motion": "turns B₃O₆ groups"}, {"frequency_cm-1": 227, "symmetry": "E1g", "relative_intensity": null, "raman_active": true, "kinetic_energy": "O 89%", "motion": "turns B₃O₆ groups"}, {"frequency_cm-1": 229, "symmetry": "Ag", "relative_intensity": null, "raman_active": true, "kinetic_energy": "O 83%", "motion": "turns B₃O₆ groups"}, {"frequency_cm-1": 239, "symmetry": "E2u", "relative_intensity": null, "raman_active": false, "kinetic_energy": "O 85%", "motion": "bends B₃O₆ groups"}, {"frequency_cm-1": 246, "symmetry": "E2g", "relative_intensity": null, "raman_active": true, "kinetic_energy": "O 88%"}, {"frequency_cm-1": 255, "symmetry": "E1g", "relative_intensity": null, "raman_active": true, "kinetic_energy": "O 92%"}, {"frequency_cm-1": 278, "symmetry": "Au (∥ c)", "relative_intensity": 4, "raman_active": false, "kinetic_energy": "O 91%", "motion": "bends B₃O₆ groups"}, {"frequency_cm-1": 296, "symmetry": "Bg", "relative_intensity": null, "raman_active": false, "kinetic_energy": "O 89%", "motion": "bends B₃O₆ groups"}, {"frequency_cm-1": 296, "symmetry": "E1u (⊥ c)", "relative_intensity": 11, "raman_active": false, "kinetic_energy": "Sc 56%, O 38%"}, {"frequency_cm-1": 298, "symmetry": "E2u", "relative_intensity": null, "raman_active": false, "kinetic_energy": "Sc 53%, O 42%"}, {"frequency_cm-1": 343, "symmetry": "Bg", "relative_intensity": null, "raman_active": false, "kinetic_energy": "O 91%"}, {"frequency_cm-1": 344, "symmetry": "Ag", "relative_intensity": null, "raman_active": true, "kinetic_energy": "O 91%", "motion": "bends B₃O₆ groups"}, {"frequency_cm-1": 369, "symmetry": "Au (∥ c)", "relative_intensity": 4, "raman_active": false, "kinetic_energy": "Sc 53%, O 41%", "motion": "stretches Sc–O"}, {"frequency_cm-1": 399, "symmetry": "Bu", "relative_intensity": null, "raman_active": false, "kinetic_energy": "Sc 52%, O 41%", "motion": "stretches Sc–O"}, {"frequency_cm-1": 403, "symmetry": "E1u (⊥ c)", "relative_intensity": 7, "raman_active": false, "kinetic_energy": "O 95%", "motion": "bends B₃O₆ groups"}, {"frequency_cm-1": 405, "symmetry": "E2g", "relative_intensity": null, "raman_active": true, "kinetic_energy": "O 98%", "motion": "bends B₃O₆ groups"}, {"frequency_cm-1": 406, "symmetry": "E2u", "relative_intensity": null, "raman_active": false, "kinetic_energy": "O 92%", "motion": "bends B₃O₆ groups"}, {"frequency_cm-1": 410, "symmetry": "E1u (⊥ c)", "relative_intensity": 2, "raman_active": false, "kinetic_energy": "O 95%", "motion": "bends B₃O₆ groups"}, {"frequency_cm-1": 410, "symmetry": "E1g", "relative_intensity": null, "raman_active": true, "kinetic_energy": "O 97%", "motion": "bends B₃O₆ groups"}, {"frequency_cm-1": 412, "symmetry": "E2g", "relative_intensity": null, "raman_active": true, "kinetic_energy": "O 97%", "motion": "bends B₃O₆ groups"}, {"frequency_cm-1": 487, "symmetry": "E2g", "relative_intensity": null, "raman_active": true, "kinetic_energy": "O 79%, B 21%", "motion": "bends B₃O₆ groups"}, {"frequency_cm-1": 487, "symmetry": "E1u (⊥ c)", "relative_intensity": 0, "raman_active": false, "kinetic_energy": "O 79%, B 21%", "motion": "bends B₃O₆ groups"}, {"frequency_cm-1": 504, "symmetry": "E1g", "relative_intensity": null, "raman_active": true, "kinetic_energy": "O 79%, B 21%", "motion": "bends B₃O₆ groups"}, {"frequency_cm-1": 505, "symmetry": "E2g", "relative_intensity": null, "raman_active": true, "kinetic_energy": "O 79%, B 21%", "motion": "bends B₃O₆ groups"}, {"frequency_cm-1": 508, "symmetry": "E2u", "relative_intensity": null, "raman_active": false, "kinetic_energy": "O 76%, B 19%", "motion": "bends B₃O₆ groups"}, {"frequency_cm-1": 508, "symmetry": "E1u (⊥ c)", "relative_intensity": 2, "raman_active": false, "kinetic_energy": "O 76%, B 19%", "motion": "bends B₃O₆ groups"}, {"frequency_cm-1": 593, "symmetry": "Bu", "relative_intensity": null, "raman_active": false, "kinetic_energy": "O 66%, B 34%", "motion": "bends B₃O₆ groups"}, {"frequency_cm-1": 594, "symmetry": "Ag", "relative_intensity": null, "raman_active": true, "kinetic_energy": "O 67%, B 33%", "motion": "bends B₃O₆ groups"}, {"frequency_cm-1": 595, "symmetry": "Au (∥ c)", "relative_intensity": 0, "raman_active": false, "kinetic_energy": "O 66%, B 33%", "motion": "bends B₃O₆ groups"}, {"frequency_cm-1": 596, "symmetry": "Bg", "relative_intensity": null, "raman_active": false, "kinetic_energy": "O 68%, B 32%", "motion": "bends B₃O₆ groups"}, {"frequency_cm-1": 612, "symmetry": "Ag", "relative_intensity": null, "raman_active": true, "kinetic_energy": "O 69%, B 31%", "motion": "bends B₃O₆ groups"}, {"frequency_cm-1": 612, "symmetry": "Bu", "relative_intensity": null, "raman_active": false, "kinetic_energy": "O 69%, B 31%", "motion": "bends B₃O₆ groups"}, {"frequency_cm-1": 640, "symmetry": "Ag", "relative_intensity": null, "raman_active": true, "kinetic_energy": "O 73%, B 27%", "motion": "bends B₃O₆ groups"}, {"frequency_cm-1": 640, "symmetry": "Bu", "relative_intensity": null, "raman_active": false, "kinetic_energy": "O 73%, B 27%", "motion": "bends B₃O₆ groups"}, {"frequency_cm-1": 660, "symmetry": "E1g", "relative_intensity": null, "raman_active": true, "kinetic_energy": "B 86%", "motion": "bends B₃O₆ groups"}, {"frequency_cm-1": 660, "symmetry": "E2u", "relative_intensity": null, "raman_active": false, "kinetic_energy": "B 86%", "motion": "bends B₃O₆ groups"}, {"frequency_cm-1": 661, "symmetry": "Au (∥ c)", "relative_intensity": 3, "raman_active": false, "kinetic_energy": "O 56%, B 42%", "motion": "bends B₃O₆ groups"}, {"frequency_cm-1": 664, "symmetry": "Bu", "relative_intensity": null, "raman_active": false, "kinetic_energy": "O 70%, B 28%", "motion": "bends B₃O₆ groups"}, {"frequency_cm-1": 670, "symmetry": "Bg", "relative_intensity": null, "raman_active": false, "kinetic_energy": "O 71%, B 29%", "motion": "bends B₃O₆ groups"}, {"frequency_cm-1": 671, "symmetry": "Ag", "relative_intensity": null, "raman_active": true, "kinetic_energy": "O 72%, B 28%", "motion": "bends B₃O₆ groups"}, {"frequency_cm-1": 681, "symmetry": "Au (∥ c)", "relative_intensity": 16, "raman_active": false, "kinetic_energy": "B 56%, O 44%", "motion": "bends B₃O₆ groups"}, {"frequency_cm-1": 683, "symmetry": "E2g", "relative_intensity": null, "raman_active": true, "kinetic_energy": "B 84%, O 16%", "motion": "bends B₃O₆ groups"}, {"frequency_cm-1": 683, "symmetry": "E1u (⊥ c)", "relative_intensity": 0, "raman_active": false, "kinetic_energy": "B 84%, O 16%", "motion": "bends B₃O₆ groups"}, {"frequency_cm-1": 698, "symmetry": "E2u", "relative_intensity": null, "raman_active": false, "kinetic_energy": "B 83%, O 17%", "motion": "bends B₃O₆ groups"}, {"frequency_cm-1": 698, "symmetry": "E1g", "relative_intensity": null, "raman_active": true, "kinetic_energy": "B 83%, O 17%", "motion": "bends B₃O₆ groups"}, {"frequency_cm-1": 735, "symmetry": "Bg", "relative_intensity": null, "raman_active": false, "kinetic_energy": "B 64%, O 36%", "motion": "bends B₃O₆ groups"}, {"frequency_cm-1": 742, "symmetry": "Ag", "relative_intensity": null, "raman_active": true, "kinetic_energy": "B 66%, O 34%", "motion": "bends B₃O₆ groups"}, {"frequency_cm-1": 752, "symmetry": "Bg", "relative_intensity": null, "raman_active": false, "kinetic_energy": "B 69%, O 31%", "motion": "bends B₃O₆ groups"}, {"frequency_cm-1": 759, "symmetry": "Au (∥ c)", "relative_intensity": 0, "raman_active": false, "kinetic_energy": "B 66%, O 33%", "motion": "bends B₃O₆ groups"}, {"frequency_cm-1": 763, "symmetry": "Bu", "relative_intensity": null, "raman_active": false, "kinetic_energy": "B 55%, O 43%", "motion": "bends B₃O₆ groups"}, {"frequency_cm-1": 784, "symmetry": "Ag", "relative_intensity": null, "raman_active": true, "kinetic_energy": "O 99%"}, {"frequency_cm-1": 785, "symmetry": "Au (∥ c)", "relative_intensity": 0, "raman_active": false, "kinetic_energy": "O 98%"}, {"frequency_cm-1": 785, "symmetry": "Bu", "relative_intensity": null, "raman_active": false, "kinetic_energy": "O 98%"}, {"frequency_cm-1": 785, "symmetry": "Bg", "relative_intensity": null, "raman_active": false, "kinetic_energy": "O 99%"}, {"frequency_cm-1": 786, "symmetry": "Ag", "relative_intensity": null, "raman_active": true, "kinetic_energy": "O 100%"}, {"frequency_cm-1": 787, "symmetry": "Bu", "relative_intensity": null, "raman_active": false, "kinetic_energy": "O 94%", "motion": "bends B₃O₆ groups"}, {"frequency_cm-1": 964, "symmetry": "E1u (⊥ c)", "relative_intensity": 7, "raman_active": false, "kinetic_energy": "O 84%, B 16%", "motion": "stretches B–O"}, {"frequency_cm-1": 966, "symmetry": "E2g", "relative_intensity": null, "raman_active": true, "kinetic_energy": "O 85%", "motion": "stretches B–O"}, {"frequency_cm-1": 970, "symmetry": "E2u", "relative_intensity": null, "raman_active": false, "kinetic_energy": "O 84%, B 16%", "motion": "stretches B–O"}, {"frequency_cm-1": 972, "symmetry": "E1g", "relative_intensity": null, "raman_active": true, "kinetic_energy": "O 86%", "motion": "stretches B–O"}, {"frequency_cm-1": 978, "symmetry": "E1u (⊥ c)", "relative_intensity": 0, "raman_active": false, "kinetic_energy": "O 86%", "motion": "stretches B–O"}, {"frequency_cm-1": 979, "symmetry": "E2g", "relative_intensity": null, "raman_active": true, "kinetic_energy": "O 87%", "motion": "stretches B–O"}, {"frequency_cm-1": 1115, "symmetry": "Bu", "relative_intensity": null, "raman_active": false, "kinetic_energy": "B 52%, O 48%", "motion": "stretches B–O antisymmetrically"}, {"frequency_cm-1": 1115, "symmetry": "Au (∥ c)", "relative_intensity": 0, "raman_active": false, "kinetic_energy": "B 52%, O 48%", "motion": "stretches B–O antisymmetrically"}, {"frequency_cm-1": 1115, "symmetry": "Ag", "relative_intensity": null, "raman_active": true, "kinetic_energy": "B 52%, O 48%", "motion": "stretches B–O antisymmetrically"}, {"frequency_cm-1": 1115, "symmetry": "Bg", "relative_intensity": null, "raman_active": false, "kinetic_energy": "B 52%, O 48%", "motion": "stretches B–O antisymmetrically"}, {"frequency_cm-1": 1125, "symmetry": "Bu", "relative_intensity": null, "raman_active": false, "kinetic_energy": "B 51%, O 49%", "motion": "stretches B–O antisymmetrically"}, {"frequency_cm-1": 1125, "symmetry": "Ag", "relative_intensity": null, "raman_active": true, "kinetic_energy": "B 51%, O 49%", "motion": "stretches B–O antisymmetrically"}, {"frequency_cm-1": 1216, "symmetry": "E1u (⊥ c)", "relative_intensity": 14, "raman_active": false, "kinetic_energy": "B 65%, O 35%", "motion": "stretches B–O"}, {"frequency_cm-1": 1227, "symmetry": "E2g", "relative_intensity": null, "raman_active": true, "kinetic_energy": "B 67%, O 33%", "motion": "stretches B–O"}, {"frequency_cm-1": 1230, "symmetry": "E2u", "relative_intensity": null, "raman_active": false, "kinetic_energy": "B 64%, O 35%", "motion": "stretches B–O"}, {"frequency_cm-1": 1250, "symmetry": "E1g", "relative_intensity": null, "raman_active": true, "kinetic_energy": "B 67%, O 33%", "motion": "stretches B–O"}, {"frequency_cm-1": 1259, "symmetry": "E1u (⊥ c)", "relative_intensity": 93, "raman_active": false, "kinetic_energy": "B 66%, O 34%", "motion": "stretches B–O"}, {"frequency_cm-1": 1269, "symmetry": "E2g", "relative_intensity": null, "raman_active": true, "kinetic_energy": "B 66%, O 34%", "motion": "stretches B–O"}, {"frequency_cm-1": 1399, "symmetry": "E2g", "relative_intensity": null, "raman_active": true, "kinetic_energy": "B 72%, O 28%", "motion": "stretches B–O"}, {"frequency_cm-1": 1400, "symmetry": "E1g", "relative_intensity": null, "raman_active": true, "kinetic_energy": "B 72%, O 28%", "motion": "stretches B–O"}, {"frequency_cm-1": 1403, "symmetry": "E1u (⊥ c)", "relative_intensity": 100, "raman_active": false, "kinetic_energy": "B 72%, O 27%", "motion": "stretches B–O"}, {"frequency_cm-1": 1405, "symmetry": "E2u", "relative_intensity": null, "raman_active": false, "kinetic_energy": "B 73%, O 27%", "motion": "stretches B–O"}, {"frequency_cm-1": 1430, "symmetry": "E2g", "relative_intensity": null, "raman_active": true, "kinetic_energy": "B 72%, O 28%", "motion": "stretches B–O"}, {"frequency_cm-1": 1431, "symmetry": "E1u (⊥ c)", "relative_intensity": 12, "raman_active": false, "kinetic_energy": "B 72%, O 28%", "motion": "stretches B–O"}, {"frequency_cm-1": 1503, "symmetry": "Bu", "relative_intensity": null, "raman_active": false, "kinetic_energy": "B 75%, O 25%", "motion": "stretches B–O"}, {"frequency_cm-1": 1510, "symmetry": "Au (∥ c)", "relative_intensity": 0, "raman_active": false, "kinetic_energy": "B 75%, O 25%", "motion": "stretches B–O"}, {"frequency_cm-1": 1525, "symmetry": "Ag", "relative_intensity": null, "raman_active": true, "kinetic_energy": "B 74%, O 26%", "motion": "stretches B–O"}, {"frequency_cm-1": 1540, "symmetry": "Bg", "relative_intensity": null, "raman_active": false, "kinetic_energy": "B 74%, O 26%", "motion": "stretches B–O"}, {"frequency_cm-1": 1544, "symmetry": "Bu", "relative_intensity": null, "raman_active": false, "kinetic_energy": "B 75%, O 25%", "motion": "stretches B–O"}, {"frequency_cm-1": 1552, "symmetry": "Ag", "relative_intensity": null, "raman_active": true, "kinetic_energy": "B 74%, O 26%", "motion": "stretches B–O"}]}}, "ground_state": {"method": "r²SCAN", "program": "dft", "energy_above_hull_meV_per_atom": 1, "magnetic_order": "none"}, "notes_on_the_results": {"notes": ["The second strongest line, at 1259 cm⁻¹, is 93% as strong as the strongest, so a small error could make them change places. No line or strength counts as a value, since the structure is unstable.", "The Born charges, as means over directions and each element's atoms, are 2.73 for Ba, 3.94 for Sc, 2.18 for B and −1.76 for O. A line's dipole needn't follow from the mean Born charges, since their principal values run from 0.96 to 3.27 for B and from −2.89 to −0.83 for O.", "An imaginary frequency means that in r²SCAN the crystal would distort along that vibration. Moving the atoms along the vibration at 36i cm⁻¹ would lower the space group to P6_3."]}, "run_times": {"this_property": ["r²SCAN DFPT Γ-point phonons, permittivity and Born charges with their ground state (62 atoms, 32 k-points, further k-points of its own for the field's response): 5.8 min on 16 vCPUs (AMD EPYC)."]}}